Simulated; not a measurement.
{"formula": "Hf2Pt3Au", "space_group": "P4mm", "property": "plasma frequency and Fermi velocity", "method": {"name": "r²SCAN", "program": "The DFT code and BoltzTraP2 26.3.1", "known_error": "In our tests on 28 metals, its plasma frequencies missed the measured ones by 13% in the median and were mostly too high, most of all in the magnets Fe and FeSn, at 1.7 and 2.6 times the measured."}, "notes": ["BoltzTraP2 interpolated the bands from 192 irreducible k-points. The sums over the Fermi surface are at 300 K, without spin–orbit coupling. The plasma frequency is Drude's, unscreened. All electrons are taken to have one mean free path λ, which isn't calculated. Correlations that make electrons heavier are left out."], "values": {"plasma_frequency_eV": 4.71, "rms_fermi_velocity_1e5_m_per_s": 7.47, "resistivity_times_mean_free_path_1e-16_ohm_m2": 17.1, "lowest_plasma_frequency_eV": 4.01, "highest_plasma_frequency_eV": 5.03, "resistivity_times_mean_free_path_along_best_axis_1e-16_ohm_m2": 14.7, "resistivity_times_mean_free_path_along_worst_axis_1e-16_ohm_m2": 25.5}, "structure": {"cell": {"a": 3.477, "c": 8.649}, "sites": [["Hf", "1a", 0, 0, 0], ["Hf", "1b", 0.5, 0.5, 0.4846], ["Pt", "1a", 0, 0, 0.328], ["Pt", "1a", 0, 0, 0.6499], ["Pt", "1b", 0.5, 0.5, 0.1461], ["Au", "1b", 0.5, 0.5, 0.8225]], "relaxed_in": "r²SCAN", "starting_structure": "a calculated one from the Open Quantum Materials Database"}, "ground_state": {"method": "r²SCAN", "program": "dft", "energy_above_hull_meV_per_atom": 10, "magnetic_order": "none"}, "notes_on_the_results": {"notes": ["The plasma frequency is 5.03 eV in the ab plane and 4.01 along c, with a root mean square of 4.71. On their own k-mesh, these sums have 0.27 states per eV and atom at the Fermi level.", "The resistivity times λ is 14.7 × 10⁻¹⁶ Ω m² in the ab plane and 25.5 along c, with a harmonic mean of 17.1."]}, "run_times": {"this_property": ["r²SCAN single point with band energies, 3 runs (6 atoms, 384 k-points): from 20 s (bands at 84 k-points) to 50 s (bands at 320 k-points) on 4 vCPUs (AMD EPYC), summing to 1.7 min.", "BoltzTraP2, band interpolation and Boltzmann transport, 2 runs (6 atoms, 3 bands): 9 s (84 irreducible k-points) and 10 s (192 irreducible k-points) on 4 vCPUs (AMD EPYC).", "Together these used 8.0 vCPU-minutes."]}}